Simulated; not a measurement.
{"formula": "Pd3Pt", "space_group": "Pm-3m", "property": "orbital make-up of the electronic states", "method": {"name": "r²SCAN, with Löwdin's projections of the states", "program": "our DFT code", "known_error": "In our tests on 61 crystals, our DFT code and VASP agreed within 0.05 eV on a centre and 1 point on a share nine times in ten, but another choice of orbitals often changes a share by 10 to 60% of itself, and typically moves a centre by 0.1 eV, or by 0.3 for an early metal's d and 0.7 for a metal's p."}, "notes": ["Our DFT code projects the states on free atoms' orbitals, made orthogonal by Löwdin's method, and our own script averages over energy, so counts and shares are approximate.", "A shell's centre is the mean energy of the middle 80% of its filled states, over all its element's atoms, and its marks are the means around their 10% and 90% points. Its count includes its share of the bonds, so a formally empty shell has one too.", "Energies are from the Fermi level, and states are counted down to −12 eV. A shell may have gaps between its marks, so its centre is a mean and needn't be a level. Weight in a distant band can pull a mark far out, and the centre too.", "Densities of states are of both spins, and are converged to about 5%, except beside narrow peaks and in dips. Those at the Fermi level are averaged over about 0.1 eV, so beside a steep edge they take in its tail.", "The rest of the states lies in shells that aren't named, such as most elements' outer s, or in no orbital, as between the atoms. Most metals' empty p shells aren't projected on, so their neighbours' counts and shares take in part of that weight.", "These states are calculated without spin–orbit coupling, which would split Pt 5d.", "The remaining notes are on the crystal's structure and ground state.", "The magnetic orders were compared without spin–orbit coupling, which is strong on Pt, and can change which is lowest."], "caution": "The crystal's structure or ground state is in some doubt; see the notes after the results.", "structure": {"cell": {"a": 3.916}, "sites": [["Pd", "3c", 0, 0.5, 0.5], ["Pt", "1a", 0, 0, 0]], "relaxed_in": "r²SCAN", "starting_structure": "a calculated one from the Alexandria database"}, "values": {"filled_shells": {"Pd 4d": {"electrons_per_atom": 9.2, "centre_eV": -2.7, "lower_mark_eV": -5.0, "upper_mark_eV": -0.5}, "Pt 5d": {"electrons_per_atom": 8.9, "centre_eV": -2.98, "lower_mark_eV": -5.1, "upper_mark_eV": -0.5}}, "states_at_the_fermi_level_per_eV_per_atom": 1.35, "mean_states_per_eV_per_atom_in_ranges_from_the_fermi_level": {"−1.5 to 0 eV": 1.66, "−0.3 to 0 eV": 1.71, "0 to 0.3 eV": 1.2, "0 to 1.5 eV": 0.5}, "shares_at_the_fermi_level_percent": {"Pd 4d": 70, "Pt 5d": 25, "the rest": 5}, "states_at_the_fermi_level_per_eV_per_atom_of_its_element": {"Pd 4d": 1.25, "Pt 5d": 1.36}}, "ground_state": {"method": "r²SCAN", "program": "our DFT code", "energy_above_hull_meV_per_atom": 4, "magnetic_order": "ferromagnetic"}, "notes_on_the_results": {"notes": ["Within 1.5 eV of the Fermi level the density of states, per eV and atom and averaged over about 0.1 eV, is highest (1.97) at −0.35 eV. Within 1.5 eV of the Fermi level it is lowest (0.22) at +1.00 eV.", "The remaining notes are on the crystal's structure and ground state.", "DFT often gives a metal weak moments that the real one lacks, so this one's may not be real.", "Spin–orbit coupling takes the ground state's largest spin moment from 0.42 to 0.27 μB."]}, "run_times": {"this_property": ["Our DFT code, r²SCAN single point with density of states, 2 runs (4 atoms, 17×17×17 k-mesh for the density of states, spin-polarised): 29 s (9×9×9 k-mesh) and 48 s (14×14×14 k-mesh) on 4 vCPUs (AMD EPYC)."]}}